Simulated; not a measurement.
{"formula": "CeCu6O8I", "space_group": "Fm-3m", "property": "magnetic ground state among collinear orders", "method": {"name": "r²SCAN", "program": "dft", "known_error": "On oxides and halides that come out as metals without a U in our tests, it told rightly whether a magnet has a net moment or is an antiferromagnet in 25 of 44, and gave moments to 32 of 38 that have no magnetic order. Its competing phases and elements may have used any of our builds. Put on one zero, their energies agreed within 0.13 meV per atom in nine of ten, but about one magnetic run in fifty ended in another state."}, "notes": ["The moments are spins alone, and a site's is that within a sphere whose radius is about 0.4 of its atom's shortest bond.", "The values with spin–orbit coupling rest on a further run, with no atom moved and the spins started along c. All the others leave it out.", "The polarisation is averaged over about 0.1 eV.", "r²SCAN leaves the 4f electron of trivalent Ce at the Fermi level, which can make an insulator a metal. A partly filled 4f shell has several states in r²SCAN, and a calculation can end in one that is up to 0.1 eV per atom above the lowest. r²SCAN binds monovalent Cu in oxides too weakly against divalent Cu and the metal, by about 0.1 eV for each Cu atom in our test against measurement. So it makes Cu₂O unstable against CuO and Cu, though the real one is stable.", "Without a U, r²SCAN can turn an insulating oxide or halide with moments into a metal.", "r²SCAN can give a metal moments that are too large, or that the real one lacks, and can choose the wrong order."], "caution": "Some of these results are doubtful; see the notes after them.", "structure": {"cell": {"a": 9.322}, "sites": [["Ce", "4a", 0, 0, 0], ["Cu", "24d", 0, 0.25, 0.25], ["O", "32f", 0.1446, 0.1446, 0.1446], ["I", "4b", 0.5, 0.5, 0.5]], "relaxed_in": "r²SCAN", "starting_structure": "a guess, made by putting other elements into another crystal's structure, and relaxing or resizing it with learned potentials"}, "values": {"magnetic_order": "ferrimagnetic", "kind_of_order_is_decided_in_this_method": true, "net_moment_μB_per_formula_unit": 1.0, "magnetisation_T": 0.058, "site_moments_μB": {"Cu": [0.45, -0.54], "O": 0.03}, "spin_polarisation_at_fermi_level_percent": 97, "whole_band_gap_of_the_insulating_spin_eV": 0.32, "with_spin_orbit": {"sizes_of_spin_moments_μB": {"Cu": 0.48}, "net_spin_moment_μB_per_formula_unit": 1.0}, "without_it_on_the_same_k_points": {"sizes_of_spin_moments_μB": {"Cu": 0.48}, "net_spin_moment_μB_per_formula_unit": 1.0}, "list_of_orders": [{"order": "the ground state's order (spins opposed in 2/3 of the Cu–Cu pairs at 3.30 Å, none of the bridged Cu–Cu pairs at 4.66 Å and none at 6.60 Å)", "energy_meV_per_magnetic_atom": -34}, {"order": "spins opposed in half of the Cu–Cu pairs at 3.30 Å, all of the bridged Cu–Cu pairs at 4.66 Å and none at 6.60 Å", "energy_meV_per_magnetic_atom": -29}, {"order": "spins opposed in half of the Cu–Cu pairs at 3.30 Å, 2/3 of the bridged Cu–Cu pairs at 4.66 Å and none at 6.60 Å", "energy_meV_per_magnetic_atom": -24}, {"order": "parallel spins", "energy_meV_per_magnetic_atom": 0}]}, "ground_state": {"method": "r²SCAN", "program": "dft", "energy_above_hull_meV_per_atom": 5}, "notes_on_the_results": {"notes": ["By their coarse meshes of k-points, the list's energies can be several meV off.", "Spins are opposed in 2/3 of the Cu–Cu pairs at 3.30 Å and in none at 4.66 Å. The pairs that I bridges at over 140° are Cu–I–Cu at 6.59 Å (180°), all parallel.", "This is the lowest state found from 11 collinear starts. The list's distances and energies, per Cu, are from rougher runs with fewer k-points, on the structure relaxed from parallel spins. With the two compared states relaxed and with the full k-points, this state lies 36 meV per Cu below parallel spins. The list leaves out further states, from −23 up.", "In its magnetic order, a distortion shifts atoms by up to 0.01 Å, which is averaged out in the structure that is given.", "It is a half-metal, with its gap in the minority spin."]}}